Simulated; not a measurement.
{"formula": "La3InO6", "space_group": "Cmc2_1", "property": "point defect", "of": {"defect": "Mg on La's site", "site": ["La", "8b", 0.1958, 0.3934, 0.0432]}, "method": {"name": "HSE06 supercell at one k-point, with the atoms held where r²SCAN left them after a search in PBEsol, and corrected for its size", "program": "VASP 6.6.1, with our DFT code for the band gap and the permittivities, and pydefect 0.10.1 for the correction", "known_error": "Only two deep acceptors' levels were checked, which were 0.06 and 0.13 eV deeper than measured."}, "notes": ["This Mg has no valence electron left to give once the defect's charge is −1, so at +1 the further holes are on the host's atoms. Only the nearest neighbours are listed, so longer bonds may be left out.", "The remaining notes are on the crystal's structure and ground state.", "The gap in r²SCAN is typically 20 to 30% too narrow, by our tests."], "caution": "Some of these results are doubtful; see the notes after them.", "structure": {"cell": {"a": 9.466, "b": 11.902, "c": 5.842}, "sites": [["La", "4a", 0, 0.1034, 0], ["La", "8b", 0.1958, 0.3934, 0.0432], ["In", "4a", 0, 0.314, 0.5678], ["O", "4a", 0, 0.2823, 0.2256], ["O", "4a", 0, 0.4681, 0.734], ["O", "8b", 0.1594, 0.0135, 0.2732], ["O", "8b", 0.1595, 0.2365, 0.7569]], "relaxed_in": "r²SCAN", "starting_structure": "a calculated one from the Alexandria database"}, "values": {"host_band_gap_eV": 4.28, "stable_charges": [1, -1], "further_charges_may_be_stable": true, "transition_levels": [{"charges": "+1/-1", "above_valence_band_eV": 1.54, "below_conduction_band_eV": 2.74}]}, "ground_state": {"method": "r²SCAN", "program": "our DFT code", "energy_above_hull_meV_per_atom": 29, "magnetic_order": "none"}, "notes_on_the_results": {"notes": ["Charges from +3 to −1 were calculated, in a supercell of 60 atoms whose images lie 9.6 Å apart. There, at one mean-value k-point, away from Γ, VASP relaxed 17 defect structures with PBEsol, and then, with r²SCAN, the best at each charge that the defect held. A relaxation stops, often at its first step in the second functional, once it is predicted to gain under 4 meV more in the first or 8 meV in the second, and that gain is counted. One that runs out of steps may have up to 50 meV left. The size correction (after Kumagai and Oba) uses a static permittivity of 17.3 to 18.4 by axis. Of two sites it is on the one that is lowest at a charge of −1, by 0.75 eV in PBEsol. Its other charges were started only there, and on another site its levels may differ.", "VASP then ran HSE06 on four of the defect's structures and on the perfect cell, with the atoms held. Those are the states that were stable in r²SCAN or might become so, and the hybrid hasn't tested any other charge. The valence-band top is the perfect cell's highest level, moved by r²SCAN's step from its k-point to the true top, and the gap of 4.3 eV is HSE06's by our DFT code.", "A charge of +2 isn't counted, since in r²SCAN the last carrier at +2 lies on the host, and is repelled by the defect.", "As the Fermi level rises through the gap, the defect's charge seems to go from +2 to +1, then −1. (+2/+1) isn't settled, and came out 0.66 eV above the valence-band top and 3.62 eV below the conduction-band bottom. (+1/−1) lies 1.54 eV above the valence-band top and 2.74 eV below the conduction-band bottom. It takes more than one electron at once (negative U), and there the charge 0 lies 0.44 eV higher.", "Counting from the valence-band top, the study from r²SCAN's energies, in the same gap, has (+2/+1) at 0.66 eV; (+1/−1) at 1.40 eV. Not all of that study's levels are settled.", "At a charge of −1, it has 5 O at 2.02 to 2.29 Å, where La had 7 O at 2.37 to 2.74 Å (of which 2 O are now 3.34 to 3.52 Å away), and lies 0.5 Å off the site. At a charge of +1, it has 5 O at 1.96 to 2.49 Å, where La had 7 O at 2.37 to 2.74 Å (of which 2 O are now 3.36 to 3.50 Å away), and lies 0.7 Å off the site, and one O atom has moved 1.2 Å towards the defect's site, and two O have formed a bond of 1.52 Å. At a charge of +2, with one unpaired electron and 94% of the atoms' spin on two O, it has 5 O at 1.94 to 2.56 Å, where La had 7 O at 2.37 to 2.74 Å (of which 2 O are now 3.33 to 3.51 Å away), and lies 0.8 Å off the site, and one O atom has moved 1.2 Å towards the defect's site, and two O have formed a bond of 1.37 Å.", "At a charge of +2, HSE06 leaves a force of 1.7 eV/Å, net of any in the perfect cell, on an atom, so that state might gain up to some tenths of an eV by relaxing.", "HSE06 often makes so wide a gap too narrow, by a few tenths of an eV or, in the widest, by over 2 eV, so levels may lie further from one edge or both than is given, and one just inside the true gap may be missed."]}, "run_times": {"this_property": ["Our DFT code, r²SCAN single point (20 atoms, 32 k-points): 20 s on 4 vCPUs (Intel Xeon Platinum 8488C).", "Our DFT code, HSE06 single point with band energies (20 atoms, 16 k-points, bands at 2 k-points): 47 s on 16 vCPUs (AMD EPYC 9R45).", "Our DFT code, r²SCAN single point with band energies (20 atoms, 54 k-points, bands at 4 k-points): 64 s on 4 vCPUs (AMD EPYC 7R43).", "Our DFT code, r²SCAN DFPT Γ-point phonons, permittivity and Born charges with their ground state (20 atoms, 32 k-points, further k-points of its own for the field's response): 1.7 min on 16 vCPUs (AMD EPYC).", "pydefect, finite-size charge corrections, 20 runs: 2 to 4 s each on 4 vCPUs, summing to 59 s.", "Its runs, timed or not, include those on the perfect crystal, and the semilocal search for the defect's structures."]}}